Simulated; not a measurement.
{"formula": "RbBaCuCl4", "space_group": "P2_1/m", "property": "orbital make-up of the electronic states", "method": {"name": "r²SCAN+rVV10, with Löwdin's projections of the states", "program": "our DFT code", "known_error": "In our tests on 61 crystals, our DFT code and VASP agreed within 0.05 eV on a centre and 1 point on a share nine times in ten, but another choice of orbitals often changes a share by 10 to 60% of itself, and typically moves a centre by 0.1 eV, or by 0.3 for an early metal's d and 0.7 for a metal's p."}, "notes": ["Our DFT code projects the states on free atoms' orbitals, made orthogonal by Löwdin's method, and our own script averages over energy, so counts and shares are approximate.", "A shell's centre is the mean energy of the middle 80% of its filled states, over all its element's atoms, and its marks are the means around their 10% and 90% points. Its count includes its share of the bonds, so a formally empty shell has one too.", "Energies are from the valence-band top, and states are counted down to −12 eV, or −17 for Rb 4p, Ba 5p and Cl 3p. A shell may have gaps between its marks, so its centre is a mean and needn't be a level. Weight in a distant band can pull a mark far out, and the centre too.", "The shares of the highest filled and the lowest empty state are means over any states that are degenerate with them. Those within 0.3 eV can differ, since a flatter band nearby can outweigh that state.", "The empty d shell of Ba is projected on for the shares, and not for the counts.", "The d shell of Ba is wide enough to take in part of the neighbours' states, so its weight in the filled states can be too high.", "These states are calculated without spin–orbit coupling, which would split Ba 5p and Rb 4p.", "The remaining notes are on the crystal's structure and ground state.", "r²SCAN binds monovalent Cu in halides too weakly against divalent Cu and the metal, by 0.3 to 0.5 eV for each Cu atom in our tests against measurement. So it makes the real CuCl, CuBr and CuI unstable, and halides with less Cu too stable.", "r²SCAN+rVV10 puts Cu's and Ag's filled d levels too high, so such a compound's gap is typically 1 to 2 eV too narrow, and can close."], "caution": "Some of these results are doubtful; see the notes after them.", "structure": {"cell": {"a": 6.705, "b": 6.836, "c": 9.022, "beta": 109.51}, "sites": [["Rb", "2e", 0.2368, 0.25, 0.4337], ["Ba", "2e", 0.2663, 0.25, 0.946], ["Cu", "2e", 0.72, 0.25, 0.8034], ["Cl", "2e", 0.8926, 0.25, 0.0725], ["Cl", "2e", 0.9003, 0.25, 0.6333], ["Cl", "4f", 0.4797, 0.5071, 0.7587]], "relaxed_in": "r²SCAN+rVV10", "starting_structure": "a calculated one from the Alexandria database"}, "values": {"filled_shells": {"Rb 4p": {"electrons_per_atom": 6.0, "centre_eV": -10.74, "lower_mark_eV": -10.8, "upper_mark_eV": -10.7}, "Ba 5p": {"electrons_per_atom": 6.0, "centre_eV": -12.75, "lower_mark_eV": -13.1, "upper_mark_eV": -12.6}, "Cu 3d": {"electrons_per_atom": 9.8, "centre_eV": -0.64, "lower_mark_eV": -3.2, "upper_mark_eV": -0.1}, "Cl 3p": {"electrons_per_atom": 5.7, "centre_eV": -3.63, "lower_mark_eV": -4.6, "upper_mark_eV": -2.2}}, "shares_within_0.3_eV_of_the_valence_band_top_percent": {"Cu 3d": 78, "Cl 3p": 19, "Ba 5d": 1, "the rest": 2}, "shares_within_0.3_eV_of_the_conduction_band_bottom_percent": {"Ba 5d": 25, "Cl 3p": 6, "Cu 3d": 1, "the rest": 68}, "shares_of_the_highest_filled_state_percent": {"Cu 3d": 72, "Cl 3p": 26, "Ba 5d": 1, "the rest": 1}, "shares_of_the_lowest_empty_state_percent": {"Ba 5d": 9, "Cl 3p": 4, "Cu 3d": 1, "the rest": 86}}, "ground_state": {"method": "r²SCAN+rVV10", "program": "our DFT code", "energy_above_hull_meV_per_atom": 29, "magnetic_order": "none"}, "notes_on_the_results": {"notes": ["The highest energy at which Rb 4p holds most of the states is −10.68 eV, and the next band begins 5.25 eV above that. The highest energy at which Ba 5p holds most of the states is −12.53 eV, and the next band begins 1.70 eV above that.", "The rest of the states lies in shells that aren't named, such as most elements' outer s, or in no orbital, as between the atoms. At the conduction-band bottom it is so large that the named shells are a poor description. Most metals' empty p shells aren't projected on, so their neighbours' counts and shares take in part of that weight."]}, "run_times": {"this_property": ["Our DFT code, r²SCAN+rVV10 single point with density of states, 2 runs (14 atoms, 48 k-points, 504-point k-mesh for the density of states): 49 to 63 s each on 16 vCPUs (Intel Xeon).", "Of these, the runs added for the analysis of the shells (methods run: r²SCAN+rVV10) used 13 vCPU-minutes.", "Of these, the runs added for the analysis of the band edges (methods run: r²SCAN+rVV10) used 17 vCPU-minutes.", "A calculation may also rest on runs that weren't added for it."]}}